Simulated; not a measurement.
{"title": "Os dissolved in Mo₃Al", "series": ["Guests in Mo₃Al, on the Al site", "Guests in Mo₃Al, on the Mo site", "Os in intermetallic compounds, on a host atom's site"], "method": "Plane-wave PAW DFT in our DFT code, in a neutral periodic cell of the ideal crystal, of fixed size, at 0 K, with no zero-point energy or spin–orbit coupling. The learned potential PET-MAD-S 1.6 proposed starting structures, and gives none of the values. r²SCAN relaxed them with quicker settings: a 2×2×2 k-mesh, a smearing of 0.2 eV, coarser grids, larger cores for a host's late metals, and plane waves that fade out around 390 eV. r²SCAN's energies are single points at those structures, on a 5×5×5 mesh (interpolated from a coarser one) with that cutoff at 570 eV and a search for lower electronic and magnetic states, and are extrapolated from a smearing of 0.1 eV to none. PBEsol, RPBE and optB86b-vdW gave single points on the coarse mesh, with spin only where r²SCAN has moments and with those structures stretched to each one's own lattice, and take r²SCAN's correction for the mesh.", "definitions": "A solution energy is that of putting one guest atom in the crystal, and is positive where that costs energy. The guest comes from hexagonal close-packed Os. A removed host atom goes to a reservoir at either of two limits. Each is where the host meets that pure element (body-centred cubic Mo; face-centred cubic Al) or, if that comes first, where the other element's vacancies cost nothing. Each method has its own limits, which are named as in r²SCAN. These are outer bounds, which ignore antisites, the host's other compounds and any that the guest would form. A relaxation volume is by how much the defect would swell a free crystal, from the cell's pressure. The strain energy is roughly what that swelling would take off the solution energy, and hasn't been taken off. A route's highest saddle includes the making of any vacancy, and so is its activation energy in equilibrium, along its easiest direction. Routes and sites that aren't listed aren't compared, and may be lower.", "known_errors": "These solution energies haven't been checked against measurements. In compounds, activation energies were on average 51% off the measured ones, and 9 of 10 were too high. That misses our mark for the values. In tests, a final mesh 1.6 times as dense moved 9 solution energies by 0.03 eV on average (0.9% of their size, and 0.06 eV at most). Cells of twice the size moved 15 solution energies by 0.05 eV on average (1.4% of their size, and 0.19 eV at most). VASP in our DFT code's place moved 9 solution energies by 0.01 eV on average (0.3% of their size, and 0.03 eV at most).", "doubts": ["Some of these results are doubtful; see the notes after them."], "host": {"name": "Mo₃Al", "structure": "Cr₃Si type (A15)", "space_group": "Pm-3n (223)", "r²SCAN lattice constants, Å": [4.947, 4.947, 4.947], "r²SCAN bulk modulus, GPa": 235, "supercell": "128 sites, at least 13.99 Å from their images", "formation energy, eV per atom": {"r²SCAN": -0.26, "PBEsol": -0.24, "RPBE": -0.23, "optB86b-vdW": -0.23}, "r²SCAN mean Bader charges, e": {"Mo": -0.39, "Al": 1.17}, "r²SCAN chemical potentials, in eV from the pure elements'": {"Mo-rich": {"Mo": 0.0, "Al": -1.03}, "Al-rich": {"Mo": -0.34, "Al": 0.0}}}, "sites": {"on the Mo site": {"solution energy, eV": {"against pure Mo": {"r²SCAN": 0.22, "PBEsol": 0.3, "RPBE": 0.25, "optB86b-vdW": 0.26}, "Mo-rich": {"r²SCAN": 0.22, "PBEsol": 0.3, "RPBE": 0.25, "optB86b-vdW": 0.26}, "Al-rich": {"r²SCAN": -0.12, "PBEsol": -0.02, "RPBE": -0.06, "optB86b-vdW": -0.04}}, "agreement": "r²SCAN, PBEsol, RPBE and optB86b-vdW put its value against pure Mo from 0.22 to 0.30 eV, a spread of 36% of r²SCAN's value.", "in r²SCAN": {"guest's nearest atoms' distances, Å": {"Mo": [2.5, 2.5, 3.02, 3.02, 3.02, 3.02, 3.03, 3.03, 3.03, 3.03], "Al": [2.75, 2.75, 2.75, 2.75]}, "guest's Bader charge, e": -1.99, "guest's Bader volume, Å³": 22.8, "guest's moment, μB": 0.0, "relaxation volume, Å³": -1.6, "those distances in the perfect crystal, Å": {"Mo": [2.47, 2.47, 3.03, 3.03, 3.03, 3.03, 3.03, 3.03, 3.03, 3.03], "Al": [2.77, 2.77, 2.77, 2.77]}, "guest's distance from the site, Å": 0.0, "largest move of a host atom, Å": 0.02, "strain energy of the fixed cell, eV": 0.0, "atoms around the guest (x y z from it, Å)": "Mo 2.50 0.00 0.00; Mo -2.50 0.00 0.00; Al 1.23 2.45 0.00; Al 1.23 -2.46 0.00; Al -1.23 0.00 -2.46; Al -1.23 0.00 2.46; Mo -1.24 2.47 1.23; Mo 1.24 -1.23 -2.47; Mo 1.24 1.23 2.47; Mo 1.24 -1.24 2.47; Mo 1.24 1.23 -2.47; Mo -1.24 -2.47 1.24; Mo -1.24 -2.47 -1.24; Mo -1.24 2.47 -1.24"}}, "on the Al site": {"solution energy, eV": {"against pure Al": {"r²SCAN": 1.65, "PBEsol": 1.56, "RPBE": 1.46, "optB86b-vdW": 1.5}, "Mo-rich": {"r²SCAN": 0.63, "PBEsol": 0.6, "RPBE": 0.54, "optB86b-vdW": 0.59}, "Al-rich": {"r²SCAN": 1.65, "PBEsol": 1.56, "RPBE": 1.46, "optB86b-vdW": 1.5}}, "agreement": "r²SCAN, PBEsol, RPBE and optB86b-vdW put its value against pure Al from 1.46 to 1.65 eV, a spread of 12% of r²SCAN's value.", "in r²SCAN": {"guest's nearest atoms' distances, Å": {"Mo": [2.76, 2.76, 2.76, 2.76, 2.76, 2.76, 2.76, 2.76, 2.76, 2.77, 2.77, 2.77]}, "guest's Bader charge, e": -1.24, "guest's Bader volume, Å³": 18.6, "guest's moment, μB": 0.0, "relaxation volume, Å³": 1.9, "those distances in the perfect crystal, Å": {"Mo": [2.77, 2.77, 2.77, 2.77, 2.77, 2.77, 2.77, 2.77, 2.77, 2.77, 2.77, 2.77]}, "guest's distance from the site, Å": 0.0, "largest move of a host atom, Å": 0.01, "strain energy of the fixed cell, eV": 0.0, "atoms around the guest (x y z from it, Å)": "Mo 2.47 1.24 0.00; Mo -2.47 1.24 0.00; Mo 1.24 0.00 -2.47; Mo 0.00 -2.47 1.24; Mo 0.00 -2.47 -1.24; Mo -1.24 0.00 -2.47; Mo 1.24 0.00 2.47; Mo 0.00 2.47 1.24; Mo -2.47 -1.24 0.00; Mo 0.00 2.47 -1.24; Mo -1.24 0.00 2.47; Mo 2.47 -1.24 0.00"}}}, "compared": {"Mo-rich": {"lowest of these sites": {"r²SCAN": "Mo site", "PBEsol": "Mo site", "RPBE": "Mo site", "optB86b-vdW": "Mo site"}, "each route's highest saddle over the guest on its lowest site, eV": {"by Mo vacancies": {"r²SCAN": 6.52, "PBEsol": 6.48, "RPBE": 5.96, "optB86b-vdW": 6.2}}}, "Al-rich": {"lowest of these sites": {"r²SCAN": "Mo site", "PBEsol": "Mo site", "RPBE": "Mo site", "optB86b-vdW": "Mo site"}, "each route's highest saddle over the guest on its lowest site, eV": {"by Mo vacancies": {"r²SCAN": 6.18, "PBEsol": 6.16, "RPBE": 5.65, "optB86b-vdW": 5.9}}}}, "notes_on_the_results": {"doubts": ["The route by Mo vacancies has doubts, which its own record lists."]}, "run_times": ["r²SCAN relaxation of the perfect supercell, in our DFT code (128 atoms): 73 s on 16 vCPUs (AMD EPYC).", "r²SCAN single points at the full cutoff, on the fine mesh with a search for lower electronic states, and on the coarse mesh, in our DFT code, 3 runs (128 atoms): 47 to 52 s each on one H100.", "single points in PBEsol, RPBE, optB86b-vdW, in our DFT code, 3 runs (128 atoms): 12 to 13 s each on one H100.", "relaxations of a reference crystal or molecule in each functional, in our DFT code, 8 runs (1 to 8 atoms): 6 to 37 s each on 8 vCPUs (AMD EPYC, AMD EPYC 9755, Intel Xeon).", "a search for single sites' forms with the learned potential PET-MAD-S 1.6, which only proposes structures, 2 runs (128 atoms): 62 to 67 s each on 4 vCPUs (Intel Xeon).", "r²SCAN relaxations of one site, in our DFT code, 2 runs (128 atoms): 357 to 420 s each on 8 vCPUs (AMD EPYC 9755)."]}